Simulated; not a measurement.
{"formula": "Cu6CoGeS8", "space_group": "F-43m", "property": "magnetic moments under pressure", "method": {"name": "r²SCAN, from cells of slightly less and more volume with the shape and atoms relaxed, at 0 K", "program": "dft", "known_error": "In our tests of r²SCAN on three strongly magnetic metals, the net moment's fall with pressure was within 12% of the measured one in two of them, but three times too small in YFe₂, and in 29 crystals whose d ln m/d ln V was 1 or more, another meta-GGA found no magnetic order in half, and typically differed by a factor of two in the rest."}, "notes": ["The remaining notes are on the crystal's structure and ground state.", "Without a U, r²SCAN can turn an insulating sulfide or selenide with moments into a metal, as r²SCAN did GaV₄S₈ in our tests, though most such metals had no gap in HSE06 either.", "r²SCAN can give a metal moments that are too large, or that the real one lacks, and can choose the wrong order."], "values": {"log_moment_slope_with_log_volume": 1.6, "hydrostatic_bulk_modulus_GPa": 86.8}, "structure": {"cell": {"a": 10.399}, "sites": [["Cu", "24f", 0.244, 0, 0], ["Co", "4c", 0.25, 0.25, 0.25], ["Ge", "4d", 0.75, 0.75, 0.75], ["S", "16e", 0.1286, 0.1286, 0.1286], ["S", "16e", 0.6251, 0.6251, 0.6251]], "relaxed_in": "r²SCAN", "starting_structure": "a calculated one, made by putting other elements into a structure from the Materials Project or the Crystallography Open Database and relaxing it with the learned potential PET-OMat"}, "ground_state": {"method": "r²SCAN", "program": "dft", "energy_above_hull_meV_per_atom": 22, "magnetic_order": "ferromagnetic"}, "notes_on_the_results": {"notes": ["With 2% less and more volume (steps of 0.02 in ln V), and the shape and atoms relaxed, in the same magnetic order, the pressure changes by +1.82 and −1.65 GPa, which is a bulk modulus of 86.8 GPa.", "The integral of the spin density's size, which is 0.18 μB per atom, changes by −3.30% when squeezed and by +3.11% when stretched, so d ln m/d ln V is 1.60. The net moment changes by +0.004 and −0.011 μB per formula unit."]}, "run_times": {"this_property": ["r²SCAN relaxation in a fixed cell, 5 runs (16 atoms, 7×7×7 k-mesh, spin-polarised): from 38 s (1 step) to 82 s (3 steps) on 16 vCPUs (AMD EPYC), summing to 5.2 min."]}}